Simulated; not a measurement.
{"formula": "Cr2ZrSbO8", "space_group": "Cmmm", "property": "Mössbauer parameters", "of": {"nucleus": "121Sb"}, "method": {"name": "r²SCAN", "program": "dft", "known_error": "In our tests its isomer shifts missed 16 measured ones by 0.5 mm/s on average, and its quadrupole couplings missed 83 measured ones of various elements, three of them Sb's, by 10% in the median."}, "notes": ["The parameters are for atoms at rest. Velocities are for the γ ray of 37.13 keV. They are calculated without the U, on the structure and in the magnetic order that r²SCAN+U gave. The coupling is eQVzz, for the ground level's tabulated quadrupole moment Q of −543 mb (Stone, IAEA, INDC(NDS)-0833, 2021).", "The hyperfine field rests on the calculated magnetic order, leaves out its orbital and dipolar parts, and isn't given as a value. At Sb in Pd₂MnSb it was 15% too large (Phys. Rev. C 13, OSTI 7362589).", "The isomer shift is against InSb, from the density at the nucleus by a straight line that is fitted to the measured shifts of 16 sites. In our tests that line put InSb itself at +0.47 mm/s, and not at zero. How well it ranks similar crystals hasn't been tested.", "Spin–orbit coupling is left out, which can move the gradients at and beside Sb. In our tests it moved some heavy elements' by next to nothing, and Bi's in Bi₂Se₃ by over half.", "The gradients are those of the magnetic state, whose order, uneven filling of the orbitals or slight distortion can give a site a gradient or an asymmetry that the structure's symmetry forbids.", "Where the asymmetry is near 1, the signs and Vzz's axis say little.", "The remaining notes are on the crystal's structure and ground state.", "r²SCAN+U can choose the wrong magnetic order, or give one to a crystal that really has none."], "caution": "The crystal's structure or ground state is in some doubt; see the notes after the results.", "values": {"sites": {"Sb": {"isomer_shift_mm_per_s": 8.3, "quadrupole_coupling_mm_per_s": 0.47, "Vzz_1e21_V_per_m2": 1.06, "asymmetry": 0.97, "contact_hyperfine_field_T": null}}}, "structure": {"cell": {"a": 6.519, "b": 6.518, "c": 6.215}, "sites": [["Cr", "4k", 0, 0, 0.25], ["Zr", "2b", 0.5, 0, 0], ["Sb", "2c", 0.5, 0, 0.5], ["O", "4g", 0.1821, 0, 0], ["O", "4h", 0.1932, 0, 0.5], ["O", "8n", 0, 0.2993, 0.2608]], "relaxed_in": "r²SCAN+U (U = 1 eV on Cr)", "starting_structure": "a calculated one from the Alexandria database"}, "ground_state": {"method": "r²SCAN+U", "program": "dft", "energy_above_hull_meV_per_atom": 90, "magnetic_order": "ferromagnetic"}, "notes_on_the_results": {"notes": ["At Sb the asymmetry is so near 1 that the quadrupole coupling and Vzz have no sign.", "At Sb the calculation gives a contact hyperfine field of +24.9 T, counted as positive along the crystal's net spin moment.", "By Löwdin's projections, Sb's valence shell holds 0.98 s and 1.75 p electrons, of which the p orbital along the axis of Vzz holds 0.58 electrons, and the two across it 0.58 each on average. These counts move charge from anions to cations, so they compare only between sites with like neighbours, and to about 0.03 electron. In our tests an imbalance of under 0.2 electron followed the gradient poorly. In a few test crystals an s electron was worth about −19 mm/s of shift, and a p electron +1.", "The remaining notes are on the crystal's structure and ground state.", "The electrons with a U may settle in several states, and this is the lowest that a search found in this cell.", "The ground state's Fermi level lies about 0.6 eV below a gap of about 1.3 eV, with 1 hole between them for every 12 atoms.", "The crystal comes out as a metal with its U, which suits insulators: a U favours moments, and an order of charges or orbitals that would open a gap can be missed."]}, "run_times": {"this_property": ["r²SCAN single point (12 atoms, 72 k-points, spin-polarised): 19 s on 4 vCPUs (AMD EPYC).", "r²SCAN single point, 2 runs (12 atoms, 640 k-points, spin-polarised): 28 to 29 s each on 16 vCPUs (AMD EPYC).", "r²SCAN single point with electric field gradients, 2 runs (12 atoms, spin-polarised): 28 s (640 k-points) and 42 s (1,372 k-points) on 16 vCPUs (AMD EPYC).", "Together these used 35 vCPU-minutes."]}}